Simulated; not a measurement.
{"formula": "NaPrTiO4", "space_group": "P4/nmm", "property": "surface energy and band edges", "of": {"face": "(1 0 1)", "termination": "O (out of TiO), with Ti (out of TiO) at 0.13 Å and 2 O at 0.65 Å beneath it as cut"}, "method": {"name": "r²SCAN on a slab, with HSE06 for the band edges that are marked so", "program": "our DFT code", "known_error": "In our tests on ten faces, ionisation energies were on average 0.4 eV off in HSE06 and 0.8 in r²SCAN, and up to 1.1 and 1.7 too low (MgO), and seven faces' affinities 0.3 and 0.4 eV off on average, and up to 0.9 and 1.2; the surface energy is untested."}, "notes": ["The band edges are the crystal's own, and leave out the face's states in the gap.", "The cut isn't flat, but goes round some atoms.", "The band edges leave out the 4f levels of Pr, which may really lie in the gap and set the ionisation energy or the affinity.", "The slab is bare and stoichiometric. A learned potential (PET-OMat) chose its cut and starting positions, from which r²SCAN relaxed it, with its middle held. A reconstruction may have been missed.", "The remaining notes are on the crystal's structure and ground state.", "Pr is calculated as trivalent, with its 4f electrons held in the core, so their moment and levels are left out. Its PAW file is pslibrary's, regenerated with an added f projector that was set by agreement with VASP.", "Pr's filled 4f level can really lie above the anions' bands, and narrow the gap greatly.", "The gap in r²SCAN is usually too narrow, unless a real 4f level lies inside it."], "structure": {"origin_choice": 2, "cell": {"a": 3.734, "c": 13.087}, "sites": [["Na", "2c", 0.25, 0.25, 0.0826], ["Pr", "2c", 0.25, 0.25, 0.3903], ["Ti", "2c", 0.25, 0.25, 0.7749], ["O", "2c", 0.25, 0.25, 0.5715], ["O", "2c", 0.25, 0.25, 0.9081], ["O", "4f", 0.75, 0.25, 0.262]], "relaxed_in": "r²SCAN", "starting_structure": "a calculated one from the Materials Project", "slab": {"atoms": 70, "thickness_A": 18.0, "surface_cell": {"a": 3.73, "b": 13.61, "gamma": 90.0}}}, "values": {"surface_energy_J_per_m2": 1.12, "ionisation_energy_eV": 5.49, "electron_affinity_eV": 2.46, "ionisation_energy_hse06_eV": 6.15, "electron_affinity_hse06_eV": 1.89, "gap_at_face_eV": 2.57, "filled_surface_states_above_valence_top_eV": 0.22, "empty_surface_states_below_conduction_bottom_eV": 0.24, "tensile_surface_stress_averaged_over_directions_N_per_m": 1.5, "outer_atoms_move_out_from_slab_middle_A": {"O": 0.3}}, "ground_state": {"method": "r²SCAN", "program": "our DFT code", "energy_above_hull_meV_per_atom": 0, "magnetic_order_without_4f_moments": "none"}, "notes_on_the_results": {"notes": ["The cut breaks 11.8 Na–O (2.64 to 3.00 Å), 11.8 Pr–O (2.51 to 2.69 Å) and 7.9 Ti–O (1.93 to 2.66 Å) bonds per nm², for the two new faces together.", "Another cut of this face gives 1.03 J/m²."]}, "run_times": {"this_property": ["The learned potential PET-OMat, first guess at the structure, which DFT may not use (14 atoms): 8 s on 4 vCPUs (AMD EPYC).", "The learned potential PET-OMat, screening and relaxations of candidate slabs, 3 runs (at most 128 atoms): from 91 s (1 face) to 5.5 min (12 faces) on 16 vCPUs (AMD EPYC), summing to 9.1 min.", "Our DFT code, r²SCAN relaxation in a fixed cell (14 atoms, 25 k-points, cell with vacuum, 5 steps): 12 s on 4 vCPUs (AMD EPYC).", "Our DFT code, r²SCAN relaxation in a fixed cell, 7 runs (cell with vacuum): from 10 s (28 atoms, 25 k-points, 2 steps) to 62 s (70 atoms, 10 k-points, 9 steps) on 16 vCPUs (AMD EPYC), summing to 4.2 min.", "Our DFT code, r²SCAN single point, 9 runs: from 8 s (14 atoms, 16 k-points, cell with vacuum) to 29 s (42 atoms, 4 k-points, cell with vacuum) on 4 vCPUs (AMD EPYC), summing to 2.6 min.", "Our DFT code, r²SCAN single point, 6 runs (12 k-points, cell with vacuum): from 17 s (42 atoms) to 60 s (70 atoms) on 16 vCPUs, summing to 3.1 min.", "Our DFT code, r²SCAN single point with band energies, 4 runs (cell with vacuum): from 12 s (28 atoms, 36 k-points, bands at 23 k-points) to 68 s (70 atoms, 12 k-points, bands at 21 k-points) on 16 vCPUs, summing to 3.2 min.", "Our DFT code, r²SCAN single point with band energies (14 atoms, 36 k-points, bands at 1 k-point): 6 s on 4 vCPUs (AMD EPYC).", "Our DFT code, HSE06 single point with band energies (14 atoms, 36 k-points, bands at 2 k-points): 43 s on 16 vCPUs (AMD EPYC).", "Our DFT code, HSE06 single point, 4 runs (cell with vacuum): from 36 s (14 atoms, 16 k-points) to 10 min (42 atoms, 4 k-points) on 16 vCPUs (AMD EPYC), summing to 22 min.", "Together these used 11 vCPU-hours.", "These runs were for 4 cuts of its faces together."]}}